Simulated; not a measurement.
{"formula": "MgVAs2O7", "space_group": "P2_1/c", "property": "band gap", "method": {"name": "HSE06, without phonons or spin–orbit coupling", "program": "dft", "known_error": "In our tests on seven magnetic oxides of Ti or V, HSE06's gap was 0.9 to 2.2 eV wider than the measured one."}, "notes": ["The least direct gap is taken within one spin.", "Excitations within a partly filled d shell can absorb light far below this gap.", "Coordinates of k are in the reciprocal axes of the conventional cell.", "The remaining notes are on the crystal's structure and ground state.", "r²SCAN+U can choose the wrong magnetic order, or give one to a crystal that really has none.", "A U can give moments to a compound with one d electron that really has none, as it does the metal SrVO₃, and VO₂, whose ions really pair."], "caution": "The crystal's structure or ground state is in some doubt; see the notes after the results.", "values": {"band_gap_eV": 3.62, "gap_type": "indirect", "valence_top_at": "zone-boundary point k = (0.5, 0, 0)", "conduction_bottom_at": "Γ", "least_direct_gap_eV": 3.66, "least_direct_gap_at": "zone-boundary point k = (0.5, 0, 0)", "sizes_of_the_largest_moments_within_atomic_spheres_μB": {"V": 0.71}}, "structure": {"cell": {"a": 7.809, "b": 8.01, "c": 10.544, "beta": 121.68}, "sites": [["Mg", "4e", 0.2302, 0.0732, 0.119], ["V", "4e", 0.3138, 0.0527, 0.7049], ["As", "4e", 0.0319, 0.7224, 0.7331], ["As", "4e", 0.4486, 0.7157, 0.0261], ["O", "4e", 0.0215, 0.5767, 0.6149], ["O", "4e", 0.1396, 0.6018, 0.219], ["O", "4e", 0.1773, 0.666, 0.9184], ["O", "4e", 0.1901, 0.2458, 0.7792], ["O", "4e", 0.2555, 0.1854, 0.5704], ["O", "4e", 0.4375, 0.5915, 0.6111], ["O", "4e", 0.491, 0.5892, 0.1773]], "relaxed_in": "r²SCAN+U (U = 1 eV on V)", "starting_structure": "a calculated one from the Materials Project"}, "ground_state": {"method": "r²SCAN+U", "program": "dft", "energy_above_hull_meV_per_atom": 70, "band_gap_eV": 2.15, "magnetic_order": "ferromagnetic", "kind_of_order_is_decided_in_this_method": false}, "notes_on_the_results": {"notes": ["Both edges belong to the majority spin.", "The remaining notes are on the crystal's structure and ground state.", "The magnetic order is undecided, since the lowest states are too close to rank with confidence.", "The gap depends on the order: in r²SCAN+U and on the same k-points, another state, with opposed spins and no net moment, has a gap that is 0.09 eV wider."]}, "run_times": {"this_property": ["HSE06 single point with band energies (44 atoms, 18 k-points, bands at 7 k-points, spin-polarised): 87 s on 32 vCPUs (Intel Xeon)."]}}